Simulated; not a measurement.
{"formula": "Sr2PtIn", "space_group": "Amm2", "property": "orbital make-up of the electronic states", "method": {"name": "r²SCAN, with Löwdin's projections of the states", "program": "our DFT code", "known_error": "In our tests on 61 crystals, our DFT code and VASP agreed within 0.05 eV on a centre and 1 point on a share nine times in ten, but another choice of orbitals often changes a share by 10 to 60% of itself, and typically moves a centre by 0.1 eV, or by 0.3 for an early metal's d and 0.7 for a metal's p."}, "notes": ["Our DFT code projects the states on free atoms' orbitals, made orthogonal by Löwdin's method, and our own script averages over energy, so counts and shares are approximate.", "A shell's centre is the mean energy of the middle 80% of its filled states, over all its element's atoms, and its marks are the means around their 10% and 90% points. Its count includes its share of the bonds, so a formally empty shell has one too.", "Energies are from the Fermi level, and states are counted down to −12 eV, or −17 for In 5s and In 5p. A shell may have gaps between its marks, so its centre is a mean and needn't be a level. Weight in a distant band can pull a mark far out, and the centre too.", "Densities of states are of both spins, and are converged to about 5%, except beside narrow peaks and in dips. Those at the Fermi level are averaged over about 0.1 eV, so beside a steep edge they take in its tail.", "The rest of the states lies in shells that aren't named, such as most elements' outer s, or in no orbital, as between the atoms. Most metals' empty p shells aren't projected on, so their neighbours' counts and shares take in part of that weight.", "The empty d shell of Sr is projected on for the shares, and not for the counts.", "The d shell of Sr is wide enough to take in part of the neighbours' states, so its weight at the Fermi level can be too high.", "These states are calculated without spin–orbit coupling, which would split In 5p and Pt 5d."], "values": {"filled_shells": {"Pt 5d": {"electrons_per_atom": 9.4, "centre_eV": -2.77, "lower_mark_eV": -3.3, "upper_mark_eV": -2.1}, "In 5s": {"electrons_per_atom": 1.6, "centre_eV": -5.58, "lower_mark_eV": -6.8, "upper_mark_eV": -1.8}, "In 5p": {"electrons_per_atom": 2.8, "centre_eV": -1.84, "lower_mark_eV": -3.8, "upper_mark_eV": -0.2}}, "states_at_the_fermi_level_per_eV_per_atom": 0.63, "mean_states_per_eV_per_atom_in_ranges_from_the_fermi_level": {"−1.5 to 0 eV": 0.46, "−0.3 to 0 eV": 0.62, "0 to 0.3 eV": 0.59, "0 to 1.5 eV": 0.75}, "shares_at_the_fermi_level_percent": {"Sr 4d": 42, "In 5p": 30, "Pt 5d": 9, "In 5s": 2, "the rest": 18}, "states_at_the_fermi_level_per_eV_per_atom_of_its_element": {"Sr 4d": 0.53, "Pt 5d": 0.22, "In 5s": 0.038, "In 5p": 0.77}}, "structure": {"cell": {"a": 4.605, "b": 4.681, "c": 11.622}, "sites": [["Sr", "2a", 0, 0, 0], ["Sr", "2b", 0.5, 0, 0.2891], ["Pt", "2a", 0, 0, 0.7113], ["In", "2b", 0.5, 0, 0.5886]], "relaxed_in": "r²SCAN", "starting_structure": "a calculated one from the Alexandria database"}, "ground_state": {"method": "r²SCAN", "program": "our DFT code", "energy_above_hull_meV_per_atom": 77, "magnetic_order": "none"}, "notes_on_the_results": {"notes": ["Within 1.5 eV of the Fermi level the density of states, per eV and atom and averaged over about 0.1 eV, is highest (1.10) at +0.65 eV. Within 1.5 eV of the Fermi level it is lowest (0.25) at the lower end of that range."]}, "run_times": {"this_property": ["Our DFT code, r²SCAN single point with density of states, 2 runs (4 atoms, 8×8×8 k-mesh, 3,150-point k-mesh for the density of states): 21 to 23 s each on 16 vCPUs (AMD EPYC).", "Of these, the runs added for the analysis of the shells (methods run: r²SCAN) used 5.6 vCPU-minutes.", "Of these, the runs added for the analysis of the Fermi level (methods run: r²SCAN) used 6.1 vCPU-minutes.", "A calculation may also rest on runs that weren't added for it."]}}